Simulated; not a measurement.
{"formula": "La4RuSe2S", "space_group": "P2/m", "property": "plasma frequency and Fermi velocity", "method": {"name": "r²SCAN+rVV10", "program": "The DFT code and BoltzTraP2 26.3.1", "known_error": "In our tests on 28 metals, its plasma frequencies missed the measured ones by 13% in the median and were mostly too high, most of all in the magnets Fe and FeSn, at 1.7 and 2.6 times the measured."}, "notes": ["BoltzTraP2 interpolated the bands from 275 irreducible k-points. The sums over the Fermi surface are at 300 K, without spin–orbit coupling. The plasma frequency is Drude's, unscreened. All electrons are taken to have one mean free path λ, which isn't calculated. Correlations that make electrons heavier are left out."], "structure": {"cell": {"a": 7.348, "b": 4.191, "c": 7.469, "beta": 107.54}, "sites": [["La", "2m", 0.2383, 0, 0.775], ["La", "2n", 0.2389, 0.5, 0.2315], ["Ru", "1a", 0, 0, 0], ["Se", "1f", 0, 0.5, 0.5], ["Se", "1g", 0.5, 0, 0.5], ["S", "1e", 0.5, 0.5, 0]], "relaxed_in": "r²SCAN+rVV10", "starting_structure": "a calculated one from the Alexandria database"}, "values": {"plasma_frequency_eV": 2.61, "rms_fermi_velocity_1e5_m_per_s": 3.15, "resistivity_times_mean_free_path_1e-16_ohm_m2": 24.5, "lowest_plasma_frequency_eV": 2.04, "highest_plasma_frequency_eV": 3.09, "resistivity_times_mean_free_path_along_best_axis_1e-16_ohm_m2": 18.1, "resistivity_times_mean_free_path_along_worst_axis_1e-16_ohm_m2": 36.6}, "ground_state": {"method": "r²SCAN+rVV10", "program": "dft", "energy_above_hull_meV_per_atom": 37, "magnetic_order": "none"}, "notes_on_the_results": {"notes": ["The plasma frequency is 3.09 eV along b, 2.61 at 9° from [101] and 2.04 at 8° from [10−1], with a root mean square of 2.61. On their own k-mesh, these sums have 0.72 states per eV and atom at the Fermi level.", "The resistivity times λ is 18.1 × 10⁻¹⁶ Ω m² along b, 25.3 at 15° from [101] and 36.6 at 14° from [10−1], with a harmonic mean of 24.5."]}, "run_times": {"this_property": ["r²SCAN+rVV10 single point with band energies, 3 runs (8 atoms, 240 k-points): from 11 s (bands at 100 k-points) to 19 s (bands at 320 k-points) on 16 vCPUs (AMD EPYC), summing to 44 s.", "BoltzTraP2, band interpolation and Boltzmann transport, 2 runs (8 atoms, 3 bands): 2 s (100 irreducible k-points) and 3 s (275 irreducible k-points) on 4 vCPUs (AMD EPYC).", "Together these used 12 vCPU-minutes."]}}